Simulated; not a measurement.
{"formula": "K4CuV5O15Cl", "space_group": "P4", "property": "magnetic ground state among collinear orders", "method": {"name": "r²SCAN+U (U = 3 eV on Cu and 1 eV on V)", "program": "dft", "known_error": "It can choose the wrong order, or give one to a crystal that really has none, and on three antiferromagnets of divalent Cu in our tests, r²SCAN with a U made the strongest coupling 1.3 to 1.9 times the measured one. Its competing phases and elements may have used one too. Put on one zero, their energies agreed within 0.13 meV per atom in nine of ten, but about one magnetic run in fifty ended in another state."}, "notes": ["The moments are spins alone, and a site's is that within a sphere whose radius is about 0.4 of its atom's shortest bond.", "A label such as O3 counts that element's sites, in the structure's order.", "In our tests on ten oxides and oxychlorides of divalent Cu, the gap in r²SCAN with a U missed measured ones by 0.4 eV on average, and was from 1.0 too narrow to 0.4 too wide."], "caution": "Some of these results are doubtful; see the notes after them.", "values": {"magnetic_order": "ferromagnetic", "kind_of_order_is_decided_in_this_method": false, "net_moment_μB_per_formula_unit": 1.0, "magnetisation_T": 0.027, "site_moments_μB": {"Cu": 0.75, "O3": 0.04}, "list_of_orders": [{"order": "spins opposed in all of the Cu–Cu pairs at 5.45 Å and all at 8.86 Å", "energy_meV_per_magnetic_atom": -0.1}, {"order": "spins opposed in all of the Cu–Cu pairs at 5.45 Å and half at 8.86 Å", "energy_meV_per_magnetic_atom": -0.1}, {"order": "spins opposed in all of the Cu–Cu pairs at 5.45 Å and none at 8.86 Å", "energy_meV_per_magnetic_atom": -0.1}, {"order": "spins opposed in none of the Cu–Cu pairs at 5.45 Å and all at 8.86 Å", "energy_meV_per_magnetic_atom": 0.0}, {"order": "parallel spins", "energy_meV_per_magnetic_atom": 0}]}, "structure": {"cell": {"a": 8.86, "c": 5.453}, "sites": [["K", "4d", 0.1533, 0.3148, 0], ["Cu", "1a", 0, 0, 0.4085], ["V", "1b", 0.5, 0.5, 0.4375], ["V", "4d", 0.1382, 0.6297, 0.4699], ["O", "1b", 0.5, 0.5, 0.7273], ["O", "2c", 0, 0.5, 0.3503], ["O", "4d", 0.0938, 0.8019, 0.3677], ["O", "4d", 0.1396, 0.6217, 0.7691], ["O", "4d", 0.314, 0.5821, 0.345], ["Cl", "1a", 0, 0, 0.8704]], "relaxed_in": "r²SCAN+U (U = 3 eV on Cu and 1 eV on V)", "starting_structure": "a measured one from the Crystallography Open Database"}, "ground_state": {"method": "r²SCAN+U", "program": "dft", "energy_above_hull_meV_per_atom": 0}, "notes_on_the_results": {"notes": ["By their coarse meshes of k-points, the list's energies can be several meV off.", "The lowest orders that were compared lie within 1 meV per magnetic atom of each other, so in this method the crystal would order only below about 10 K, if at all, unless other pairs of spins couple more strongly.", "The magnetic order is undecided, since the lowest states are too close to rank with confidence. One of them has opposed spins and no net moment, and the values are for another. The pairs that Cl bridges at over 140° are Cu–Cl–Cu at 5.45 Å (180°).", "No state is clearly lower than this one, of those found from seven collinear starts. The list's distances and energies, per Cu, are from rougher runs with fewer k-points, on the structure relaxed from parallel spins. With the full k-points, and relaxed only where that promised a gain, the best other state lies 0.1 meV per Cu lower. That is so slight that parallel spins are shown by convention. The gap depends on the order: in r²SCAN+U and on the same k-points, another state, with opposed spins and no net moment, has a gap that is 0.15 eV wider. The list leaves out further states, from 0.0 up.", "The electrons with a U may settle in several states, and this is the lowest that a search found in this cell."]}}